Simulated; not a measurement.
{"formula": "TlGdZnSe3", "space_group": "Cmcm", "property": "electric field gradients and quadrupole couplings", "method": {"name": "r²SCAN+rVV10", "program": "dft", "known_error": "In our tests on 74 crystals, none a known magnet or with a U, 83 quadrupole couplings lay typically 10% from the measured ones, but small ones can be far off, and in four salts with nearly degenerate d orbitals Fe's Mössbauer splittings were mostly 1.6 to 3 times too large."}, "notes": ["The gradients are for atoms at rest. Vzz is the tensor's principal value of largest size. A coupling is the size of eQVzz/h, for the isotope's tabulated quadrupole moment Q (Stone, IAEA, INDC(NDS)-0833, 2021). A site's number counts its element's sites in the structure's order.", "Spin–orbit coupling is left out, which can move the gradients at and beside Tl and Gd. In our tests it moved some heavy elements' by next to nothing, and Bi's in Bi₂Se₃ by over half.", "The gradient at Gd is less sure than the known error says: in our tests on three metals, Gd's was 0.4 to 1.6 times the measured one.", "We haven't compared a gradient at Tl with measurement, so the known error doesn't cover it.", "The gradients are those of the magnetic state, whose order, uneven filling of the orbitals or slight distortion can give a site a gradient or an asymmetry that the structure's symmetry forbids. Where it makes a site's atoms differ, the largest is given. An NQR line leaves out the hyperfine field of that order, which would split it.", "The remaining notes are on the crystal's structure and ground state.", "The gap in r²SCAN+rVV10 is typically 20 to 30% too narrow, by our tests.", "With spin–orbit coupling a gap in r²SCAN+rVV10 is usually too narrow, so it needn't be nearer the real one than the gap without.", "r²SCAN+rVV10 can choose the wrong magnetic order, or give one to a crystal that really has none."], "caution": "Some of these results are doubtful; see the notes after them.", "values": {"sites": {"Tl": {"Vzz_1e21_V_per_m2": 2.79, "asymmetry": 0.94}, "Gd": {"Vzz_1e21_V_per_m2": 5.73, "asymmetry": 0.15, "isotope": "155Gd", "quadrupole_coupling_size_MHz": 176, "highest_NQR_line_MHz": 88.3}, "Zn": {"Vzz_1e21_V_per_m2": -3.5, "asymmetry": 0.24, "Vzz_axis": "along c", "isotope": "67Zn", "quadrupole_coupling_size_MHz": 10.3, "highest_NQR_line_MHz": 3.07}, "Se1": {"Vzz_1e21_V_per_m2": -12.5, "asymmetry": 0.9}, "Se2": {"Vzz_1e21_V_per_m2": 14.5, "asymmetry": 0.2}}}, "structure": {"cell": {"a": 4.111, "b": 14.351, "c": 10.936}, "sites": [["Tl", "4c", 0, 0.2512, 0.25], ["Gd", "4a", 0, 0, 0], ["Zn", "4c", 0, 0.5392, 0.25], ["Se", "4c", 0, 0.9347, 0.25], ["Se", "8f", 0, 0.3679, 0.5642]], "relaxed_in": "r²SCAN+rVV10", "starting_structure": "a calculated one from the Open Quantum Materials Database"}, "ground_state": {"method": "r²SCAN+rVV10", "program": "dft", "energy_above_hull_meV_per_atom": 31, "magnetic_order": "antiferromagnetic"}, "notes_on_the_results": {"notes": ["Where the asymmetry is near 1, Vzz's sign and axis say little.", "The remaining notes are on the crystal's structure and ground state.", "The ground state's band edges weren't searched for again with spin–orbit coupling, so its gap with that may be too wide."]}, "run_times": {"this_property": ["r²SCAN+rVV10 single point with electric field gradients (24 atoms, 72 k-points, spin-polarised): 90 s on 16 vCPUs (Intel Xeon)."]}}